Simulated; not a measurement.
{"formula": "Rb2NbNiS4", "space_group": "Fddd", "property": "effective masses", "method": {"name": "r²SCAN+rVV10 without spin–orbit coupling or phonons, as the bare bands' conductivity masses, averaged over each edge's carriers at 300 K", "program": "The DFT code and BoltzTraP2 26.3.1"}, "notes": ["A carrier's mass is the harmonic mean over directions.", "The distance to the next band is the least at one k-point, among the states within 0.1 eV of the edge.", "The masses are averaged over magnetic domains.", "The moments are held in their order, which a real crystal may have lost at 300 K. Another order, even of nearly the same energy, can halve or double a heavy mass.", "Values are capped at 50 mₑ. A heavier mass is only rough, and the interpolation's noise can make it far too light.", "The remaining notes are on the crystal's structure and ground state.", "r²SCAN's large moments can open a gap in a chalcogenide or pnictide of Fe, Co or Ni that is really a metal, as FeSe is, though a real gap may also be over twice as wide.", "r²SCAN+rVV10 can choose the wrong magnetic order, or give one to a crystal that really has none."], "caution": "Some of these results are doubtful; see the notes after them.", "values": {"electron_mass_mₑ": "over 50", "electron_masses_by_direction_mₑ": {"along b": 34, "along a": 38, "along c": "over 50"}, "electron_density_of_states_mass_mₑ": 17, "effective_density_of_conduction_states_at_300_K_per_cm3": 1.8e+21, "distance_to_the_next_conduction_band_of_its_spin_eV": 0.0, "hole_mass_mₑ": 27, "hole_masses_by_direction_mₑ": {"along a": 10, "along c": "over 50", "along b": "over 50"}, "hole_density_of_states_mass_mₑ": 14, "effective_density_of_valence_states_at_300_K_per_cm3": 1.3e+21, "distance_to_the_next_valence_band_of_its_spin_eV": 0.0}, "structure": {"origin_choice": 2, "cell": {"a": 5.549, "b": 13.234, "c": 23.719}, "sites": [["Rb", "16g", 0.125, 0.125, 0.4475], ["Ni", "8a", 0.125, 0.125, 0.125], ["Nb", "8b", 0.125, 0.125, 0.625], ["S", "32h", 0.1227, 0.2783, 0.3207]], "relaxed_in": "r²SCAN+rVV10", "starting_structure": "a calculated one, made by putting other elements into a structure from the Materials Project or the Crystallography Open Database and relaxing it with the learned potential PET-OMat"}, "ground_state": {"method": "r²SCAN+rVV10", "program": "dft", "energy_above_hull_meV_per_atom": 27, "magnetic_order": "antiferromagnetic"}, "notes_on_the_results": {"notes": ["Electrons: 34.2 mₑ along b, 38.3 along a and 290 along c, with a harmonic mean of 51. Their density-of-states mass, with all bands and valleys, is 17.0 mₑ. At the edge's own wavevector, the next band of its spin lies 0.02 eV higher. Among the states within 0.1 eV of the edge, that vertical distance falls to zero.", "Holes: 10.3 mₑ along a, 110 along c and 170 along b, with a harmonic mean of 26.7. Their density-of-states mass, with all bands and valleys, is 14.1 mₑ. At the edge's own wavevector, the next band of its spin lies 0.04 eV lower. Among the states within 0.1 eV of the edge, that vertical distance falls to zero.", "The gap of these bands, 0.68 eV, is well under HSE06's, 2.67, but HSE06 can overstate the gaps of such compounds, so either may be the nearer.", "The magnetic cell is twice as large as the crystal's primitive cell. That folds the bands, so the next band can be the same one, brought from another wavevector.", "The remaining notes are on the crystal's structure and ground state.", "In its magnetic order, a distortion strains the crystal by up to 0.3% and shifts atoms by up to 0.05 Å, which is averaged out in the structure that is given."], "on_the_method": {"known_error": "We have no test on magnets or on bands as narrow as its electrons' and holes', whose masses depend strongly on the functional, and whose real carriers often hop as small polarons."}}, "run_times": {"this_property": ["r²SCAN+rVV10 single point with band energies, 5 runs (32 atoms, 60 k-points, spin-polarised): from 88 s (bands at 37 k-points) to 7.5 min (bands at 320 k-points) on 16 vCPUs, summing to 27 min.", "BoltzTraP2, band interpolation and Boltzmann transport (32 atoms, 16 bands, 158 irreducible k-points): 6 s on 4 vCPUs (AMD EPYC).", "Together these used 7.1 vCPU-hours."]}}